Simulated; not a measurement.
{"formula": "Mg3Au", "space_group": "P-3c1", "property": "orbital make-up of the electronic states", "method": {"name": "r²SCAN, with Löwdin's projections of the states", "program": "our DFT code", "known_error": "In our tests on 61 crystals, our DFT code and VASP agreed within 0.05 eV on a centre and 1 point on a share nine times in ten, but another choice of orbitals often changes a share by 10 to 60% of itself, and typically moves a centre by 0.1 eV, or by 0.3 for an early metal's d and 0.7 for a metal's p."}, "notes": ["Our DFT code projects the states on free atoms' orbitals, made orthogonal by Löwdin's method, and our own script averages over energy, so counts and shares are approximate.", "A shell's centre is the mean energy of the middle 80% of its filled states, over all its element's atoms, and its marks are the means around their 10% and 90% points. Its count includes its share of the bonds, so a formally empty shell has one too.", "Energies are from the Fermi level, and states are counted down to −12 eV. A shell may have gaps between its marks, so its centre is a mean and needn't be a level. Weight in a distant band can pull a mark far out, and the centre too.", "Densities of states are of both spins, and are converged to about 5%, except beside narrow peaks and in dips. Those at the Fermi level are averaged over about 0.1 eV, so beside a steep edge they take in its tail.", "These states are calculated without spin–orbit coupling, which would split Au 5d."], "caution": "Some of these results are doubtful; see the notes after them.", "structure": {"cell": {"a": 8.058, "c": 8.49}, "sites": [["Mg", "2a", 0, 0, 0.25], ["Mg", "4d", "1/3", "2/3", 0.1848], ["Mg", "12g", 0.0536, 0.3662, 0.4216], ["Au", "6f", 0.661, 0, 0.25]], "relaxed_in": "r²SCAN", "starting_structure": "a measured one from the Crystallography Open Database"}, "values": {"filled_shells": {"Au 5d": {"electrons_per_atom": 9.8, "centre_eV": -5.28, "lower_mark_eV": -5.6, "upper_mark_eV": -4.9}}, "states_at_the_fermi_level_per_eV_per_atom": 0.28, "mean_states_per_eV_per_atom_in_ranges_from_the_fermi_level": {"−1.5 to 0 eV": 0.35, "−0.3 to 0 eV": 0.27, "0 to 0.3 eV": 0.28, "0 to 1.5 eV": 0.26}, "shares_at_the_fermi_level_percent": {"Au 5d": 2, "the rest": 98}, "states_at_the_fermi_level_per_eV_per_atom_of_its_element": {"Au 5d": 0.026}}, "ground_state": {"method": "r²SCAN", "program": "our DFT code", "energy_above_hull_meV_per_atom": 0, "magnetic_order": "none"}, "notes_on_the_results": {"notes": ["Within 1.5 eV of the Fermi level the density of states, per eV and atom and averaged over about 0.1 eV, is highest (0.45) at −0.45 eV. It stays above half of that from −2.73 to +0.42 eV. Within 1.5 eV of the Fermi level it is lowest (0.20) at +0.65 eV.", "The rest of the states lies in shells that aren't named, such as most elements' outer s, or in no orbital, as between the atoms. At the Fermi level it is so large that the named shells are a poor description. Most metals' empty p shells aren't projected on, so their neighbours' counts and shares take in part of that weight."]}, "run_times": {"this_property": ["Our DFT code, r²SCAN single point with density of states (24 atoms, 5×5×5 k-mesh, 800-point k-mesh for the density of states): 44 s on 16 vCPUs (AMD EPYC)."]}}